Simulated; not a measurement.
{"title": "Mg dissolved in Ru₂Al₃", "series": ["Guests in Ru₂Al₃, on the Al site", "Guests in Ru₂Al₃, on the Ru site", "Mg in intermetallic compounds, on a host atom's site"], "method": "Plane-wave PAW DFT in our DFT code, in a neutral periodic cell of the ideal crystal, of fixed size, at 0 K, with no zero-point energy or spin–orbit coupling. The learned potential PET-MAD-S 1.6 proposed starting structures, and gives none of the values. r²SCAN relaxed them with quicker settings: a 2×2×2 k-mesh, a smearing of 0.2 eV, coarser grids, larger cores for a host's late metals, and plane waves that fade out around 390 eV. r²SCAN's energies are single points at those structures, on a 5×5×5 mesh (interpolated from a coarser one) with that cutoff at 450 eV and a search for lower electronic and magnetic states, and are extrapolated from a smearing of 0.1 eV to none. PBEsol, RPBE and optB86b-vdW gave single points on the coarse mesh, with spin only where r²SCAN has moments and with those structures stretched to each one's own lattice, and take r²SCAN's correction for the mesh.", "definitions": "A solution energy is that of putting one guest atom in the crystal, and is positive where that costs energy. The guest comes from hexagonal close-packed Mg. A removed host atom goes to a reservoir at either of two limits. Each is where the host meets that pure element (hexagonal close-packed Ru; face-centred cubic Al) or, if that comes first, where the other element's vacancies cost nothing. Each method has its own limits, which are named as in r²SCAN. These are outer bounds, which ignore antisites, the host's other compounds and any that the guest would form. A relaxation volume is by how much the defect would swell the crystal at a fixed shape (which the bulk modulus also assumes), from the cell's pressure. The strain energy is roughly what that swelling would take off the solution energy, and hasn't been taken off. A route's highest saddle includes the making of any vacancy, and so is its activation energy in equilibrium, along its easiest direction. Routes and sites that aren't listed aren't compared, and may be lower.", "known_errors": "These solution energies haven't been checked against measurements. In compounds, activation energies were on average 51% off the measured ones, and 9 of 10 were too high. That misses our mark for the values. In tests, a final mesh 1.6 times as dense moved 9 solution energies by 0.03 eV on average (0.9% of their size, and 0.06 eV at most). Cells of twice the size moved 15 solution energies by 0.05 eV on average (1.4% of their size, and 0.19 eV at most). VASP in our DFT code's place moved 9 solution energies by 0.01 eV on average (0.3% of their size, and 0.03 eV at most).", "doubts": ["Some of these results are doubtful; see the notes after them."], "host": {"name": "Ru₂Al₃", "structure": "Os₂Al₃ type", "space_group": "I4/mmm (139)", "r²SCAN lattice constants, Å": [3.077, 3.077, 14.287], "r²SCAN bulk modulus, GPa": 194, "supercell": "125 sites, at least 13.01 Å from their images", "formation energy, eV per atom": {"r²SCAN": -0.77, "PBEsol": -0.67, "RPBE": -0.67, "optB86b-vdW": -0.67}, "r²SCAN mean Bader charges, e": {"Ru": -2.96, "Al": 1.98}, "r²SCAN chemical potentials, in eV from the pure elements'": {"Ru-rich": {"Ru": 0.0, "Al": -1.28}, "Al-rich": {"Ru": -1.91, "Al": 0.0}}}, "sites": {"on the Ru site": {"solution energy, eV": {"against pure Ru": {"r²SCAN": 2.06, "PBEsol": 1.92, "RPBE": 1.94, "optB86b-vdW": 1.93}, "Ru-rich": {"r²SCAN": 2.06, "PBEsol": 1.92, "RPBE": 1.94, "optB86b-vdW": 1.93}, "Al-rich": {"r²SCAN": 0.14, "PBEsol": 0.25, "RPBE": 0.25, "optB86b-vdW": 0.26}}, "agreement": "r²SCAN, PBEsol, RPBE and optB86b-vdW put its value against pure Ru from 1.92 to 2.06 eV, a spread of 7% of r²SCAN's value.", "in r²SCAN": {"guest's nearest atoms' distances, Å": {"Al": [2.7, 2.7, 2.7, 2.7, 2.73, 2.73, 2.73, 2.73, 3.14], "Ru": [2.76, 3.02, 3.02, 3.02, 3.02]}, "guest's Bader charge, e": 1.57, "guest's Bader volume, Å³": 5.1, "guest's moment, μB": 0.0, "relaxation volume, Å³": 7.1, "those distances in the perfect crystal, Å": {"Al": [2.51, 2.51, 2.51, 2.51, 2.65, 2.65, 2.65, 2.65, 2.86], "Ru": [3.02, 3.08, 3.08, 3.08, 3.08]}, "guest's distance from the site, Å": 0.17, "largest move of a host atom, Å": 0.18, "strain energy of the fixed cell, eV": 0.02, "atoms around the guest (x y z from it, Å)": "Al -1.59 1.59 1.49; Al 1.59 -1.59 1.49; Al 1.59 1.59 1.49; Al -1.59 -1.59 1.49; Al 1.65 1.65 -1.41; Al -1.66 1.65 -1.41; Al 1.65 -1.66 -1.41; Al -1.65 -1.66 -1.41; Ru 0.00 0.00 -2.76; Ru 0.00 3.01 0.17; Ru 3.01 0.00 0.17; Ru -3.01 0.00 0.17; Ru 0.00 -3.01 0.17; Al 0.00 0.00 3.14"}}, "on the Al site": {"solution energy, eV": {"against pure Al": {"r²SCAN": 1.45, "PBEsol": 1.4, "RPBE": 1.33, "optB86b-vdW": 1.3}, "Ru-rich": {"r²SCAN": 0.17, "PBEsol": 0.28, "RPBE": 0.21, "optB86b-vdW": 0.18}, "Al-rich": {"r²SCAN": 1.45, "PBEsol": 1.4, "RPBE": 1.33, "optB86b-vdW": 1.3}}, "agreement": "r²SCAN, PBEsol, RPBE and optB86b-vdW put its value against pure Al from 1.30 to 1.45 eV, a spread of 10% of r²SCAN's value.", "in r²SCAN": {"guest's nearest atoms' distances, Å": {"Ru": [2.59, 2.59, 2.59, 2.59, 2.91], "Al": [2.72, 2.72, 2.72, 2.72, 2.8, 3.05, 3.05, 3.05, 3.05]}, "guest's Bader charge, e": 1.59, "guest's Bader volume, Å³": 4.8, "guest's moment, μB": 0.0, "relaxation volume, Å³": 2.9, "those distances in the perfect crystal, Å": {"Ru": [2.51, 2.51, 2.51, 2.51, 2.86], "Al": [2.7, 2.7, 2.7, 2.7, 2.77, 3.08, 3.08, 3.08, 3.08]}, "guest's distance from the site, Å": 0.02, "largest move of a host atom, Å": 0.07, "strain energy of the fixed cell, eV": 0.0, "atoms around the guest (x y z from it, Å)": "Ru 1.57 -1.57 1.34; Ru -1.57 -1.57 1.34; Ru -1.57 1.57 1.33; Ru 1.57 1.57 1.34; Al 1.54 -1.54 -1.61; Al -1.54 -1.54 -1.61; Al -1.54 1.54 -1.61; Al 1.54 1.54 -1.61; Al 0.00 0.00 2.80; Ru 0.00 0.00 -2.91; Al 0.00 -3.05 0.04; Al 3.05 0.00 0.04; Al -3.05 0.00 0.04; Al 0.00 3.05 0.04", "each Wyckoff site's energy over the lowest, with the quicker settings, eV": [["2a", 0.04], ["4e", 0.0]]}}}, "compared": {"Ru-rich": {"lowest of these sites": {"r²SCAN": "Al site", "PBEsol": "Al site", "RPBE": "Al site", "optB86b-vdW": "Al site"}, "each route's highest saddle over the guest on its lowest site, eV": {"by Ru vacancies": {"r²SCAN": 7.37, "PBEsol": 6.88, "RPBE": 6.65, "optB86b-vdW": 6.84}, "by Al vacancies": {"r²SCAN": 3.0, "PBEsol": 2.93, "RPBE": 2.63, "optB86b-vdW": 2.73}}, "lowest of these routes": {"r²SCAN": "by Al vacancies", "PBEsol": "by Al vacancies", "RPBE": "by Al vacancies", "optB86b-vdW": "by Al vacancies"}}, "Al-rich": {"lowest of these sites": {"r²SCAN": "Ru site", "PBEsol": "Ru site", "RPBE": "Ru site", "optB86b-vdW": "Ru site"}, "each route's highest saddle over the guest on its lowest site, eV": {"by Ru vacancies": {"RPBE": 3.25, "optB86b-vdW": 3.42}, "by Al vacancies": {"r²SCAN": 5.58, "PBEsol": 5.2, "RPBE": 4.84, "optB86b-vdW": 4.88}}, "lowest of these routes": {"r²SCAN": "by Ru vacancies", "PBEsol": "by Ru vacancies", "RPBE": "by Ru vacancies", "optB86b-vdW": "by Ru vacancies"}}}, "notes_on_the_results": {"doubts": ["The route by Ru vacancies has doubts, which its own record lists.", "The route by Al vacancies has doubts, which its own record lists."]}, "run_times": ["r²SCAN relaxation of the perfect supercell, in our DFT code (125 atoms): 48 s on 16 vCPUs (AMD EPYC).", "r²SCAN single points at the full cutoff, on the fine mesh with a search for lower electronic states, and on the coarse mesh, in our DFT code, 3 runs (125 atoms): 28 to 35 s each on one H100.", "single points in PBEsol, RPBE, optB86b-vdW, in our DFT code, 3 runs (125 atoms): 11 to 12 s each on one H100.", "relaxations of a reference crystal or molecule in each functional, in our DFT code, 8 runs (1 to 5 atoms): 5 to 53 s each on 8 vCPUs (AMD EPYC).", "a search for single sites' forms with the learned potential PET-MAD-S 1.6, which only proposes structures, 2 runs (125 atoms): 111 to 160 s each on 4 vCPUs (AMD EPYC).", "r²SCAN relaxations of one site, in our DFT code, 2 runs (125 atoms): 55 to 164 s each on 8 vCPUs (Intel Xeon 6975P-C)."]}